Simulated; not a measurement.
{"formula": "Ba2Bi2S5", "space_group": "C2/m", "property": "relaxed structure and formation energy", "method": {"name": "r²SCAN+rVV10", "program": "dft", "known_error": "On compounds with a large volume per atom in our tests, it missed measured formation enthalpies by 0.06 eV per atom and volumes by 1.7% on average. Its competing phases and elements may have used any of our builds. Put on one zero, their energies agreed within 0.13 meV per atom in nine of ten, but about one magnetic run in fifty ended in another state."}, "notes": ["A learned potential took the relaxation's first steps, and DFT finished it. No distortion of lower symmetry was looked for, except any that an order of spins or orbitals brings, so the crystal may be unstable against one.", "The values with spin–orbit coupling rest on a further run, with no atom moved. All the others leave it out. In our tests on four compounds of Pb, formation energies lay 0.12 eV per atom below measured enthalpies on average without the coupling, and 0.03 below with it.", "The hull is built from a list of measured and predicted phases of these elements, in the same method. Most of those were relaxed by a learned potential and then loosely by DFT, which in a few left the potential's cell as it was.", "Without spin–orbit coupling, which lowers free atoms of Tl, Pb, Bi and Po, the cohesive energy is too high.", "A label such as S1 counts that element's sites, in the structure's order.", "The formation energy is relative to bcc Ba, rhombohedral Bi and orthorhombic S₈.", "Our list of phases has no other structure of this formula, so none was compared.", "Without spin–orbit coupling, the gap in r²SCAN+rVV10 of a compound of Pb, Bi or Po can be far wider than the real one, as it is in PbTe and Bi₂Te₃.", "With spin–orbit coupling a gap in r²SCAN+rVV10 is usually too narrow, so it needn't be nearer the real one than the gap without."], "values": {"formation_energy_eV_per_atom": -1.297, "energy_above_hull_meV_per_atom": 90, "cohesive_energy_eV_per_atom": 4.07, "band_gap_eV": 1.65, "gap_is_direct": false, "least_direct_gap_eV": 1.73, "density_g_per_cm3": 5.27, "volume_Å3_per_atom": 29.89, "magnetic_order": "none", "formation_energy_with_spin_orbit_eV_per_atom": -1.222, "band_gap_with_spin_orbit_eV": 1.06, "least_direct_gap_with_spin_orbit_eV": 1.08, "dimensions_of_bonding": 3, "is_polar": false, "nearest_neighbours_Å": {"Bi–S": 2.76, "Ba–S": 3.08}, "neighbours": {"Ba": "7 S at 3.08 to 3.28 Å", "Bi": "6 S at 2.76 to 2.92 Å", "S1": "2 Bi at 2.87 Å (180° apart) and 4 Ba at 3.28 Å", "S2": "2 Bi at 2.76 and 2.84 Å and 3 Ba (1 at 3.08 and 2 at 3.28 Å)", "S3": "3 Bi (2 at 2.77 and 1 at 2.92 Å) and 2 Ba at 3.22 and 3.25 Å"}, "shortest_distances_of_other_pairs_Å": {"Ba–Ba": 3.79}, "lowest_mixture_of_other_formulas": [{"formula": "BaBi2S4", "space_group": "P-6", "share_of_atoms": 0.778, "formation_energy_eV_per_atom": -1.084, "structure_is_from": "the Materials Project"}, {"formula": "BaS", "space_group": "Fm-3m", "share_of_atoms": 0.222, "formation_energy_eV_per_atom": -2.448, "structure_is_from": "the Materials Project"}], "energy_above_that_mixture_meV_per_atom": 90}, "structure": {"cell": {"a": 14.515, "b": 5.364, "c": 8.436, "beta": 125.01}, "sites": [["Ba", "4i", 0.3808, 0, 0.7336], ["Bi", "4i", 0.1113, 0, 0.8082], ["S", "2a", 0, 0, 0], ["S", "4i", 0.122, 0, 0.492], ["S", "4i", 0.3553, 0, 0.0918]], "relaxed_in": "r²SCAN+rVV10", "before_relaxation": {"source": "a calculated one from the Alexandria database", "space_group": "C2/m", "cell": {"a": 14.682, "b": 5.394, "c": 8.555, "beta": 124.89}, "sites": [["Ba", "4i", 0.3804, 0, 0.7334], ["Bi", "4i", 0.1111, 0, 0.8076], ["S", "2a", 0, 0, 0], ["S", "4i", 0.1215, 0, 0.492], ["S", "4i", 0.3535, 0, 0.0846]]}}, "notes_on_the_results": {"notes": ["Through its 7 S, Ba shares faces with 1 Ba and 2 Bi, edges with 4 Ba and 3 Bi, and corners with 2 Ba and 4 Bi. Through its 6 S, Bi shares faces with 2 Ba, edges with 3 Ba and 3 Bi, and corners with 4 Ba and 3 Bi (Bi–S–Bi 151 to 180°).", "No moments survive from a start with parallel spins.", "The band gap is indirect, from the zone-boundary point k = (0.5, 0.5, −0.5) to the zone-boundary point k = (1, 0, −0.5). The least direct gap lies at the zone-boundary point k = (1, 0, −0.5). Here k is in the reciprocal axes of the conventional cell."]}, "run_times": {"relaxation_and_ground_state": ["The learned potential PET-MAD, first guess at the structure, which DFT may not use (9 atoms): 15 s on 4 vCPUs (AMD EPYC).", "r²SCAN+rVV10 single point, 2 runs (9 atoms): 7 s (24 k-points) and 20 s (45 k-points, spin-polarised) on 4 vCPUs (AMD EPYC).", "r²SCAN+rVV10 single point (9 atoms, 180 k-points): 8 s on 16 vCPUs (AMD EPYC).", "r²SCAN+rVV10 relaxation (9 atoms, 45 k-points, 5 steps): 8 s on 16 vCPUs (AMD EPYC).", "r²SCAN+rVV10 single point with band energies (9 atoms, 45 k-points, bands at 81 k-points): 7 s on 16 vCPUs (AMD EPYC).", "r²SCAN+rVV10 single point with band energies, 2 runs (9 atoms, 45 k-points): 10 s (bands at 15 k-points) and 12 s (bands at 21 k-points) on 4 vCPUs (AMD EPYC).", "r²SCAN+rVV10+SOC single point with band energies, 2 runs (9 atoms, 24 k-points): 7 s (bands at 10 k-points) and 12 s (with a search for the band edges over many further k-points) on 16 vCPUs (AMD EPYC).", "Together these used 15 vCPU-minutes."]}}